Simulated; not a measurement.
{"formula": "NbV2Sn", "space_group": "P4/mmm", "property": "electric field gradients and quadrupole couplings", "method": {"name": "r²SCAN", "program": "dft", "known_error": "In our tests on 74 crystals, none a known magnet or with a U, 83 quadrupole couplings lay typically 10% from the measured ones, but small ones can be far off, and in four salts with nearly degenerate d orbitals Fe's Mössbauer splittings were mostly 1.6 to 3 times too large."}, "notes": ["The gradients are for atoms at rest. Vzz is the tensor's principal value of largest size. A coupling is the size of eQVzz/h, for the isotope's tabulated quadrupole moment Q (Stone, IAEA, INDC(NDS)-0833, 2021).", "Spin–orbit coupling is left out, which can move the gradients at and beside Sn. In our tests it moved some heavy elements' by next to nothing, and Bi's in Bi₂Se₃ by over half.", "The gradients are those of the magnetic state, whose order, uneven filling of the orbitals or slight distortion can give a site a gradient or an asymmetry that the structure's symmetry forbids. Where it makes a site's atoms differ, the largest is given. An NQR line leaves out the hyperfine field of that order, which would split it.", "The remaining notes are on the crystal's structure and ground state.", "r²SCAN can give a metal moments that are too large, or that the real one lacks, and can choose the wrong order."], "caution": "Some of these results are doubtful; see the notes after them.", "values": {"sites": {"Nb": {"Vzz_1e21_V_per_m2": -9.56, "asymmetry": 0.0, "Vzz_axis": "along c", "isotope": "93Nb", "quadrupole_coupling_size_MHz": 74.0, "highest_NQR_line_MHz": 12.3}, "V": {"Vzz_1e21_V_per_m2": -5.2, "asymmetry": 0.51, "isotope": "51V", "quadrupole_coupling_size_MHz": 6.53, "highest_NQR_line_MHz": 1.36}, "Sn": {"Vzz_1e21_V_per_m2": 7.22, "asymmetry": 0.0}}}, "structure": {"cell": {"a": 4.363, "c": 3.479}, "sites": [["Nb", "1a", 0, 0, 0], ["V", "2e", 0, 0.5, 0.5], ["Sn", "1c", 0.5, 0.5, 0]], "relaxed_in": "r²SCAN", "starting_structure": "a calculated one from the Alexandria database"}, "ground_state": {"method": "r²SCAN", "program": "dft", "energy_above_hull_meV_per_atom": 35, "magnetic_order": "antiferromagnetic"}, "notes_on_the_results": {"notes": ["By Löwdin's projections, Nb's d orbitals hold 4.51 electrons, and dxy + dx²−y² − (dxz + dyz)/2 − dz² is −0.14, with z along the axis of Vzz. These counts move charge from anions to cations, so they compare only between sites with like neighbours, and to about 0.03 electron. A positive imbalance makes Vzz more positive, but uneven p orbitals, which aren't counted, often outweigh it.", "At V and Sn, a coarser mesh of k-points may change the gradient by up to a quarter, or by 0.04 × 10²¹ V/m² where it is small."]}, "run_times": {"this_property": ["r²SCAN single point with electric field gradients, 2 runs (8 atoms, spin-polarised): 13 s (1,440 k-points) and 20 s (3,042 k-points) on 16 vCPUs (AMD EPYC).", "r²SCAN single point (8 atoms, 640 k-points, spin-polarised): 53 s on 4 vCPUs (Intel Xeon).", "Together these used 12 vCPU-minutes."]}}